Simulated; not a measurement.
{"material": "Nb(110) on Li₂O(111) (antifluorite structure)", "family": "metal films on oxides and halides", "design": {"metal": "Nb(110)", "substrate": "Li2O(111)"}, "interface": "Nb(110) on Li₂O(111) (antifluorite structure)", "metal_structure": "bcc", "model": "A clean film on a clean face, at 0 K. It is strained to a common cell with at least six of its atoms to a layer, and never to a smaller one or a multiple of that, even where the two lattices match, so it usually meets the face at many different sites. The work of adhesion is the work to part them, or twice the metal's surface energy if that is less. The contact angle follows from it by the Young–Dupré equation.", "method": "r²SCAN+rVV10 with PAW at 450 eV, in the DFT code. The learned potential PET-MAD searched for the face's reconstruction and the film's placing, and DFT relaxed the lowest that it found, with the ceramic's lower half held and the film's outer layers rigid. There is no dipole correction. Each material's crystal and surface energy, and an insulator's band edges, were calculated once beforehand, and aren't among this design's timed runs.", "check_against_measurements": {"summary": "The work of adhesion was compared with published wetting, mostly read at second hand (Harding 1970, Ogino 1973, Li 1992, Gladkikh 2015, and others). Nearly all is of liquid drops, whose works were divided by 0.78, the median ratio of the liquids' measured tensions to the calculated surface energies. On 46 pairs, changes were 0.73 J/m² off, against 0.84 for predicting none, but changes of substrate alone were no better than predicting none, and Fe, Co and Ni on silica came out about 1 J/m² too low. So the least change is supported only for a change of metal. A single contact angle, fitted to all pairs, does better, at 0.60. Pairs that reacted in the laboratory were left out, though some are allowed here, such as Ti on MgO. The angle was not scored, and the height and the barrier are unchecked. Three pairs that were found later, on Y₂O₃ and BaTiO₃, were missed by 0.4 to 0.6 J/m², and leave those figures nearly as they are. Only 16 of the listed crystals were compared, so the rest are unchecked, as are films of Sb, Bi and compounds.", "properties": {"work of adhesion": {"bar": "missed, with an error in a change of 0.73 J/m² where at most 0.45 was allowed, and 73% of signs right where 80% were needed", "least_change_taken_as_resolved": "0.8 J/m²"}}, "failed": {"a work of adhesion's change between two substrates": "an error in a change of 0.68 J/m², against a bar of 0.45 and 0.60 for predicting no change"}}, "work_of_adhesion_J_per_m2": 0.79, "work_to_part_J_per_m2": 0.79, "work_to_part_before_sides_relax_J_per_m2": 1.93, "work_to_part_by_PET_MAD_J_per_m2": 0.44, "given_back_as_sides_relax_J_per_m2": {"film": 0.32, "ceramic": 0.81}, "contact_angle_degrees": 133, "metal_surface_energy_J_per_m2": 2.48, "ceramic_surface_energy_mean_of_both_faces_J_per_m2": 0.76, "first_layer_above_highest_ceramic_atom_angstrom": 2.52, "first_layer_to_nearest_ceramic_atom": {"Nb–Li": {"least_angstrom": 2.97, "mean_angstrom": 3.07, "film_atoms": 6, "film_atoms_near_the_least": 6, "near_means_within_angstrom": 0.35}, "Nb–O": {"least_angstrom": 1.96, "mean_angstrom": 3.63, "film_atoms": 6, "film_atoms_near_the_least": 1, "near_means_within_angstrom": 0.35}}, "in_the_top_angstrom_of_a_cell_of_the_bare_face": "1 Li and 1 O", "area_angstrom2": 45.1, "film_principal_strains": [-0.001, -0.0212], "angle_as_laid_between_film_shortest_in_plane_bond_and_face_shortest_repeat_degrees": 19.1, "k_mesh": [5, 3, 1], "electron_barrier_with_HSE06_edges_eV": 3.5, "ceramic_HSE06_gap_on_its_mesh_eV": 6.67, "barrier_range_over_the_middle_atoms_eV": 0.66, "barrier_definition": "The bulk's HSE06 conduction edge, lined up on the electrostatic potential at the slab's middle atoms, less the slab's r²SCAN+rVV10 Fermi level. The range is the span of those atoms' line-ups. That span is between single sites of a thin, relaxed slab, and isn't the mean's error. In 173 test designs the innermost atoms alone moved the mean by at most about 0.25 eV.", "bulk_HSE06_and_r2SCAN_edges_seconds_on_16_CPUs": 6, "structure_relaxed_by_PET_MAD": {"cell_angstrom": [[4.839, 2.794, 0.0], [-6.451, 5.587, 0.0], [0.0, 0.0, 30.392]], "elements": ["Li", "Li", "Li", "Li", "Li", "O", "O", "O", "O", "O", "Li", "Li", "Li", "Li", "Li", "Li", "Li", "Li", "Li", "Li", "O", "O", "O", "O", "O", "Li", "Li", "Li", "Li", "Li", "Li", "Li", "Li", "Li", "Li", "O", "O", "O", "O", "O", "Li", "Li", "Li", "Li", "Li", "Li", "Li", "Li", "Li", "Li", "O", "O", "O", "O", "O", "Li", "Li", "Li", "Li", "Li", "Nb", "Nb", "Nb", "Nb", "Nb", "Nb", "Nb", "Nb", "Nb", "Nb", "Nb", "Nb", "Nb", "Nb", "Nb", "Nb", "Nb", "Nb", "Nb", "Nb", "Nb", "Nb", "Nb", "Nb"], "positions_angstrom": [[-4.844, 4.652, 5.5], [1.608, 4.652, 5.5], [-1.618, 4.652, 5.5], [-3.231, 7.446, 5.5], [-0.005, 1.859, 5.5], [-1.616, 6.515, 6.133], [-0.004, 3.721, 6.133], [-3.229, 3.721, 6.133], [-4.842, 6.515, 6.133], [3.222, 3.721, 6.133], [-3.23, 5.585, 6.797], [-1.618, 2.791, 6.797], [-0.005, 5.585, 6.797], [4.834, 2.791, 6.797], [1.608, 2.791, 6.797], [-1.613, 6.516, 8.118], [-0.0, 3.723, 8.118], [-3.226, 3.723, 8.118], [-4.839, 6.516, 8.118], [3.226, 3.723, 8.118], [-3.224, 5.588, 8.782], [-1.611, 2.794, 8.782], [0.002, 5.588, 8.782], [-6.45, 5.588, 8.782], [1.615, 2.794, 8.782], [-4.839, 4.656, 9.442], [1.613, 4.656, 9.442], [-1.613, 4.656, 9.442], [3.226, 1.862, 9.442], [0.0, 1.862, 9.442], [-3.27, 5.56, 10.752], [-1.603, 2.791, 10.75], [0.04, 5.556, 10.741], [-0.011, 0.05, 10.74], [1.61, 2.804, 10.75], [-4.865, 4.64, 11.449], [1.627, 4.656, 11.423], [-1.618, 4.682, 11.465], [-3.21, 7.43, 11.463], [0.003, 1.874, 11.422], [-1.618, 6.517, 11.818], [0.017, 3.729, 12.098], [-3.215, 3.701, 12.08], [1.584, 0.946, 12.073], [3.227, 3.737, 12.09], [-4.709, 4.733, 13.39], [1.62, 4.661, 13.424], [-1.61, 4.518, 13.469], [3.083, 1.932, 13.446], [-0.011, 1.86, 13.413], [-1.628, 6.503, 15.242], [0.004, 3.748, 14.061], [-3.237, 3.746, 14.034], [1.597, 0.908, 14.027], [3.23, 3.703, 14.059], [-3.375, 5.518, 15.003], [-1.582, 2.727, 14.869], [0.173, 5.555, 14.986], [-0.002, 0.156, 14.984], [1.547, 2.833, 14.843], [-3.552, 11.65, 17.919], [-1.332, 9.801, 17.88], [-5.698, 13.482, 17.919], [-1.094, 12.963, 17.885], [1.103, 11.185, 17.849], [-3.25, 14.863, 17.196], [-3.386, 13.27, 20.124], [-1.224, 11.391, 20.176], [0.93, 9.536, 20.143], [-5.806, 11.866, 20.151], [-3.64, 10.007, 20.177], [-1.492, 8.132, 20.116], [-3.512, 11.633, 22.562], [-1.362, 9.77, 22.562], [-5.663, 13.495, 22.562], [-1.093, 13.03, 22.562], [1.058, 11.167, 22.562], [-3.243, 14.892, 22.562], [-3.378, 13.262, 24.892], [-1.227, 11.4, 24.892], [0.923, 9.538, 24.892], [-5.797, 11.866, 24.892], [-3.647, 10.003, 24.892], [-1.496, 8.141, 24.892]]}, "structure_relaxed_by_DFT": {"cell_angstrom": [[4.839, 2.794, 0.0], [-6.451, 5.587, 0.0], [0.0, 0.0, 30.392]], "elements": ["Li", "Li", "Li", "Li", "Li", "O", "O", "O", "O", "O", "Li", "Li", "Li", "Li", "Li", "Li", "Li", "Li", "Li", "Li", "O", "O", "O", "O", "O", "Li", "Li", "Li", "Li", "Li", "Li", "Li", "Li", "Li", "Li", "O", "O", "O", "O", "O", "Li", "Li", "Li", "Li", "Li", "Li", "Li", "Li", "Li", "Li", "O", "O", "O", "O", "O", "Li", "Li", "Li", "Li", "Li", "Nb", "Nb", "Nb", "Nb", "Nb", "Nb", "Nb", "Nb", "Nb", "Nb", "Nb", "Nb", "Nb", "Nb", "Nb", "Nb", "Nb", "Nb", "Nb", "Nb", "Nb", "Nb", "Nb", "Nb"], "positions_angstrom": [[-4.844, 4.652, 5.5], [1.608, 4.652, 5.5], [-1.618, 4.652, 5.5], [-3.231, 7.446, 5.5], [-0.005, 1.859, 5.5], [-1.616, 6.515, 6.133], [-0.004, 3.721, 6.133], [-3.229, 3.721, 6.133], [-4.842, 6.515, 6.133], [3.222, 3.721, 6.133], [-3.23, 5.585, 6.797], [-1.618, 2.791, 6.797], [-0.005, 5.585, 6.797], [4.834, 2.791, 6.797], [1.608, 2.791, 6.797], [-1.613, 6.516, 8.118], [-0.0, 3.723, 8.118], [-3.226, 3.723, 8.118], [-4.839, 6.516, 8.118], [3.226, 3.723, 8.118], [-3.224, 5.588, 8.782], [-1.611, 2.794, 8.782], [0.002, 5.588, 8.782], [-6.45, 5.588, 8.782], [1.615, 2.794, 8.782], [-4.839, 4.656, 9.442], [1.613, 4.656, 9.442], [-1.613, 4.656, 9.442], [3.226, 1.862, 9.442], [0.0, 1.862, 9.442], [-3.273, 5.56, 10.763], [-1.605, 2.793, 10.762], [0.039, 5.558, 10.751], [-0.01, 0.05, 10.748], [1.612, 2.805, 10.762], [-4.87, 4.642, 11.442], [1.624, 4.658, 11.406], [-1.622, 4.682, 11.454], [-3.214, 7.432, 11.454], [0.003, 1.874, 11.405], [-1.624, 6.515, 11.841], [0.01, 3.737, 12.105], [-3.221, 3.702, 12.097], [1.586, 0.946, 12.089], [3.235, 3.737, 12.099], [-4.727, 4.73, 13.425], [1.623, 4.65, 13.429], [-1.62, 4.515, 13.518], [3.071, 1.942, 13.495], [-0.002, 1.871, 13.42], [-1.63, 6.506, 15.253], [0.001, 3.748, 14.037], [-3.252, 3.738, 14.032], [1.59, 0.912, 14.034], [3.236, 3.715, 14.036], [-3.391, 5.517, 15.03], [-1.588, 2.692, 14.897], [0.178, 5.533, 14.985], [-0.014, 0.179, 15.001], [1.508, 2.846, 14.912], [-3.496, 11.666, 17.908], [-1.35, 9.768, 17.886], [-5.69, 13.473, 17.912], [-1.068, 12.988, 17.883], [1.105, 11.168, 17.855], [-3.246, 14.872, 17.214], [-3.384, 13.275, 20.091], [-1.193, 11.366, 20.146], [0.943, 9.536, 20.138], [-5.789, 11.851, 20.146], [-3.645, 10.027, 20.145], [-1.469, 8.122, 20.093], [-3.5, 11.628, 22.496], [-1.35, 9.766, 22.496], [-5.65, 13.491, 22.496], [-1.081, 13.025, 22.496], [1.07, 11.163, 22.496], [-3.231, 14.888, 22.496], [-3.366, 13.258, 24.826], [-1.215, 11.396, 24.826], [0.935, 9.533, 24.826], [-5.785, 11.861, 24.826], [-3.634, 9.999, 24.826], [-1.484, 8.136, 24.826]]}, "notes_on_the_results": {"warnings": ["The ceramic's top, from which the height is taken, is at its highest O, and 0.56 Å above the bare face's. Of the atoms in its outer 1 Å, 1 of 5 O has risen by 1.19 Å and 5 of 5 Li have risen by 0.21 to 0.34 Å. The rest have kept their heights within 0.1 Å."]}, "run_times": ["search of a film's placings with PET-MAD (84 atoms): 124 s on 16 vCPUs (AMD EPYC).", "r²SCAN+rVV10 relaxation of a slab, 5 runs (24 to 84 atoms): 40 to 315 s each on 16 vCPUs (AMD EPYC).", "r²SCAN+rVV10 levels of a slab (84 atoms): 58 s on 16 vCPUs (AMD EPYC)."]}